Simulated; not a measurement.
{"formula": "InAlSb2", "space_group": "R3m", "property": "point defect", "of": {"defect": "Si on Al's site"}, "method": {"name": "HSE06 supercell at one k-point, with the atoms held where r²SCAN+rVV10 left them after a search in PBEsol, and corrected for its size", "program": "VASP 6.6.1, with our DFT code for the band gap and the permittivities, and pydefect 0.10.1 for the correction", "known_error": "Twenty donors' levels were 0.13 eV from measured ones on average, but the eight deeper than 0.1 eV were 0.3 off and the worst 1.2."}, "notes": ["Charges from +1 to −3 were calculated, in a supercell of 48 atoms whose images lie 11.9 Å apart. There, at one mean-value k-point, away from Γ, VASP relaxed 21 defect structures with PBEsol, and then, with r²SCAN+rVV10, the best at each charge that the defect held. A relaxation stops, often at its first step in the second functional, once it is predicted to gain under 4 meV more in the first or 8 meV in the second, and that gain is counted. One that runs out of steps may have up to 50 meV left. The size correction (after Kumagai and Oba) uses a static permittivity of 13.6 to 13.7 by axis.", "Only the nearest neighbours are listed, so longer bonds may be left out.", "The remaining notes are on the crystal's structure and ground state.", "Without spin–orbit coupling, a narrow gap in r²SCAN+rVV10 of a compound of Sb, Te, Hg or Tl can be too wide as well as too narrow.", "With spin–orbit coupling a gap in r²SCAN+rVV10 is usually too narrow, so it needn't be nearer the real one than the gap without."], "values": {"host_band_gap_eV": 1.16, "stable_charges": [1, 0], "transition_levels": [{"charges": "+1/0", "above_valence_band_eV": 1.12, "below_conduction_band_eV": 0.04}]}, "structure": {"cell": {"a": 4.48, "c": 21.959}, "sites": [["In", "3a", 0, 0, 0], ["Al", "3a", 0, 0, 0.4989], ["Sb", "3a", 0, 0, 0.1285], ["Sb", "3a", 0, 0, 0.6199]], "relaxed_in": "r²SCAN+rVV10", "starting_structure": "a calculated one from the Alexandria database"}, "ground_state": {"method": "r²SCAN+rVV10", "program": "our DFT code", "energy_above_hull_meV_per_atom": 15, "magnetic_order": "none"}, "notes_on_the_results": {"notes": ["VASP then ran HSE06 on three of the defect's structures and on the perfect cell, with the atoms held. Those are the states that were stable in r²SCAN or might become so, and the hybrid hasn't tested any other charge. The valence-band top is the perfect cell's highest level, moved by r²SCAN's step from its k-point to the true top, and the gap of 1.2 eV is HSE06's by our DFT code. These values leave out spin–orbit coupling, which narrows the ground state's gap by 0.22 eV.", "As the Fermi level rises through the gap, the defect's charge goes from +1 to 0. (+1/0) lies 1.12 eV above the valence-band top and 0.04 eV below the conduction-band bottom. No negative state was found to be stable in the gap (though the crossing (0/−1) lies only 0.13 eV inside the conduction band).", "Counting from the valence-band top, the study from r²SCAN+rVV10's energies, in the same gap, has (+1/0) at 0.99 eV.", "At a charge of +1, it has 4 Sb at 2.60 to 2.67 Å, where Al had 4 Sb at 2.66 to 2.71 Å. At a charge of 0, with one unpaired electron and 70% of the atoms' spin on one Si and three Sb, it has 4 Sb at 2.63 to 2.75 Å, where Al had 4 Sb at 2.66 to 2.71 Å.", "The remaining notes are on the crystal's structure and ground state.", "The crystal lies 15 meV per atom above another structure of this formula, one from Alexandria in space group I-42d."]}, "run_times": {"this_property": ["Our DFT code, r²SCAN single point, 2 runs (4 atoms): 4 s (108 k-points) and 7 s (338 k-points) on 4 vCPUs (AMD EPYC).", "Our DFT code, r²SCAN single point with band energies, 3 runs (4 atoms, 196 k-points): from 6 s (bands at 3 k-points) to 10 s (bands at 98 k-points) on 4 vCPUs (AMD EPYC), summing to 25 s.", "Our DFT code, HSE06 single point (4 atoms, 108 k-points): 15 s on 16 vCPUs (AMD EPYC).", "Our DFT code, r²SCAN DFPT Γ-point phonons, permittivity and Born charges with their ground state (4 atoms, 196 k-points, 9×9×9 k-mesh for the density and further k-points of its own for the field's response): 57 s on 16 vCPUs (AMD EPYC).", "pydefect, finite-size charge corrections, 24 runs: 2 to 3 s each on 4 vCPUs (Intel Xeon), summing to 52 s.", "Its runs, timed or not, include those on the perfect crystal, and the semilocal search for the defect's structures."]}}